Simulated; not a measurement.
{"formula": "Sr8AgZn2", "space_group": "C2/m", "property": "orbital make-up of the electronic states", "method": {"name": "r²SCAN, with Löwdin's projections of the states", "program": "our DFT code", "known_error": "In our tests on 61 crystals, our DFT code and VASP agreed within 0.05 eV on a centre and 1 point on a share nine times in ten, but another choice of orbitals often changes a share by 10 to 60% of itself, and typically moves a centre by 0.1 eV, or by 0.3 for an early metal's d and 0.7 for a metal's p."}, "notes": ["Our DFT code projects the states on free atoms' orbitals, made orthogonal by Löwdin's method, and our own script averages over energy, so counts and shares are approximate.", "A shell's centre is the mean energy of the middle 80% of its filled states, over all its element's atoms, and its marks are the means around their 10% and 90% points. Its count includes its share of the bonds, so a formally empty shell has one too.", "In our tests against measurement (in arXiv:1505.05245 and arXiv:2007.11150), r²SCAN put the d states of Zn and Cd 1.6 to 3.2 eV too high.", "Energies are from the Fermi level, and states are counted down to −12 eV, or −17 for Zn 3d. A shell may have gaps between its marks, so its centre is a mean and needn't be a level. Weight in a distant band can pull a mark far out, and the centre too.", "Densities of states are of both spins, and are converged to about 5%, except beside narrow peaks and in dips. Those at the Fermi level are averaged over about 0.1 eV, so beside a steep edge they take in its tail.", "The rest of the states lies in shells that aren't named, such as most elements' outer s, or in no orbital, as between the atoms. Most metals' empty p shells aren't projected on, so their neighbours' counts and shares take in part of that weight.", "The empty d shell of Sr is projected on for the shares, and not for the counts.", "The d shell of Sr is wide enough to take in part of the neighbours' states, so its weight at the Fermi level can be too high."], "caution": "The crystal's structure or ground state is in some doubt; see the notes after the results.", "values": {"filled_shells": {"Ag 4d": {"electrons_per_atom": 9.9, "centre_eV": -4.72, "lower_mark_eV": -4.8, "upper_mark_eV": -4.6}, "Zn 3d": {"electrons_per_atom": 10.0, "centre_eV": -7.11, "lower_mark_eV": -7.1, "upper_mark_eV": -7.1}}, "states_at_the_fermi_level_per_eV_per_atom": 0.61, "mean_states_per_eV_per_atom_in_ranges_from_the_fermi_level": {"−1.5 to 0 eV": 0.64, "−0.3 to 0 eV": 0.78, "0 to 0.3 eV": 0.9, "0 to 1.5 eV": 1.01}, "shares_at_the_fermi_level_percent": {"Sr 4d": 73, "the rest": 26}, "states_at_the_fermi_level_per_eV_per_atom_of_its_element": {"Sr 4d": 0.61, "Ag 4d": 0.019, "Zn 3d": 0.003}}, "structure": {"cell": {"a": 20.833, "b": 5.603, "c": 7.895, "beta": 105.73}, "sites": [["Sr", "4i", 0.0914, 0, 0.4397], ["Sr", "4i", 0.168, 0, 0.9698], ["Sr", "4i", 0.2911, 0, 0.6707], ["Sr", "4i", 0.4629, 0, 0.2014], ["Ag", "2a", 0, 0, 0], ["Zn", "4i", 0.3129, 0, 0.279]], "relaxed_in": "r²SCAN", "starting_structure": "a calculated one from the Alexandria database"}, "ground_state": {"method": "r²SCAN", "program": "our DFT code", "energy_above_hull_meV_per_atom": 57, "magnetic_order": "antiferromagnetic"}, "notes_on_the_results": {"notes": ["Within 1.5 eV of the Fermi level the density of states, per eV and atom and averaged over about 0.1 eV, is highest (1.44) at +1.35 eV. Within 1.5 eV of the Fermi level it is lowest (0.39) at −1.30 eV.", "The remaining notes are on the crystal's structure and ground state.", "Only some starts reach its moments, and DFT often gives such a metal moments that the real one lacks, so this one's may not be real."]}, "run_times": {"this_property": ["Our DFT code, r²SCAN single point with density of states, 2 runs (22 atoms, 147 k-points, 720-point k-mesh for the density of states, spin-polarised): 11 to 23 min each on 32 vCPUs.", "Our DFT code, r²SCAN single point with density of states (22 atoms, 400 k-points, 720-point k-mesh for the density of states, spin-polarised): 31 min on 16 vCPUs (Intel Xeon).", "Together these used 26 vCPU-hours.", "Of these, the runs added for the analysis of the shells (methods run: r²SCAN) used 5.7 vCPU-hours.", "Of these, the runs added for the analysis of the Fermi level (methods run: r²SCAN) used 21 vCPU-hours.", "A calculation may also rest on runs that weren't added for it."]}}